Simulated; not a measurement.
{"formula": "KSnS4", "space_group": "P2_1/c", "property": "electric field gradients and quadrupole couplings", "method": {"name": "r²SCAN+rVV10", "program": "dft", "known_error": "In our tests on 74 crystals, 83 quadrupole couplings of various elements lay typically 10% from the measured ones, and within 25% four times in five, though small ones can be far off."}, "notes": ["The gradients are for atoms at rest. Vzz is the tensor's principal value of largest size. A coupling is the size of eQVzz/h, for the isotope's tabulated quadrupole moment Q (Stone, IAEA, INDC(NDS)-0833, 2021). A site's number counts its element's sites in the structure's order.", "Spin–orbit coupling is left out, which can move the gradients at and beside Sn. In our tests it moved some heavy elements' by next to nothing, and Bi's in Bi₂Se₃ by over half.", "The remaining notes are on the crystal's structure and ground state.", "The gap in r²SCAN+rVV10 is typically 20 to 30% too narrow, by our tests."], "caution": "Some of these results are doubtful; see the notes after them.", "values": {"sites": {"K1": {"Vzz_1e21_V_per_m2": 1.3, "asymmetry": 0.8, "Vzz_axis": "at 50° to its shortest bond (to S)", "isotope": "39K", "quadrupole_coupling_size_MHz": 1.9, "highest_NQR_line_MHz": 1.04}, "K2": {"Vzz_1e21_V_per_m2": 1.45, "asymmetry": 0.38, "Vzz_axis": "at 72° to its shortest bond (to S)", "isotope": "39K", "quadrupole_coupling_size_MHz": 2.11, "highest_NQR_line_MHz": 1.08}, "Sn1": {"Vzz_1e21_V_per_m2": -1.53, "asymmetry": 0.65}, "Sn2": {"Vzz_1e21_V_per_m2": 14.1, "asymmetry": 0.37}, "S1": {"Vzz_1e21_V_per_m2": -27.4, "asymmetry": 0.53, "isotope": "33S", "quadrupole_coupling_size_MHz": 45.9, "highest_NQR_line_MHz": 24.0}, "S2": {"Vzz_1e21_V_per_m2": -27.6, "asymmetry": 0.52, "isotope": "33S", "quadrupole_coupling_size_MHz": 46.4, "highest_NQR_line_MHz": 24.2}, "S3": {"Vzz_1e21_V_per_m2": 21.9, "asymmetry": 0.72, "isotope": "33S", "quadrupole_coupling_size_MHz": 36.8, "highest_NQR_line_MHz": 19.9}, "S4": {"Vzz_1e21_V_per_m2": 21.6, "asymmetry": 0.73, "isotope": "33S", "quadrupole_coupling_size_MHz": 36.3, "highest_NQR_line_MHz": 19.7}, "S5": {"Vzz_1e21_V_per_m2": -12.3, "asymmetry": 0.94, "isotope": "33S", "quadrupole_coupling_size_MHz": 20.7, "highest_NQR_line_MHz": 11.8}, "S6": {"Vzz_1e21_V_per_m2": -12.5, "asymmetry": 0.94, "isotope": "33S", "quadrupole_coupling_size_MHz": 21.0, "highest_NQR_line_MHz": 11.9}, "S7": {"Vzz_1e21_V_per_m2": -12.4, "asymmetry": 1.0, "isotope": "33S", "quadrupole_coupling_size_MHz": 20.8, "highest_NQR_line_MHz": 12.0}, "S8": {"Vzz_1e21_V_per_m2": -6.2, "asymmetry": 0.67, "isotope": "33S", "quadrupole_coupling_size_MHz": 10.4, "highest_NQR_line_MHz": 5.58}}}, "structure": {"cell": {"a": 9.532, "b": 10.031, "c": 14.329, "beta": 110.94}, "sites": [["K", "4e", 0.1269, 0.2274, 0.094], ["K", "4e", 0.3529, 0.6365, 0.203], ["Sn", "4e", 0.3088, 0.5001, 0.9045], ["Sn", "4e", 0.4861, 0.6729, 0.5162], ["S", "4e", 0.0024, 0.6434, 0.6935], ["S", "4e", 0.0388, 0.6563, 0.2307], ["S", "4e", 0.0427, 0.0573, 0.4028], ["S", "4e", 0.2108, 0.5671, 0.7171], ["S", "4e", 0.2415, 0.7249, 0.9649], ["S", "4e", 0.3456, 0.2287, 0.332], ["S", "4e", 0.4175, 0.0405, 0.0873], ["S", "4e", 0.4344, 0.1013, 0.5784]], "relaxed_in": "r²SCAN+rVV10", "starting_structure": "a calculated one from the Materials Project"}, "ground_state": {"method": "r²SCAN+rVV10", "program": "dft", "energy_above_hull_meV_per_atom": 0, "magnetic_order": "none"}, "notes_on_the_results": {"notes": ["Where the asymmetry is near 1, Vzz's sign and axis say little."]}, "run_times": {"this_property": ["r²SCAN+rVV10 single point with electric field gradients (48 atoms, 36 k-points): 58 s on 16 vCPUs (Intel Xeon)."]}}